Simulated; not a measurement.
{"formula": "YSc3Ni2", "space_group": "C2/m", "property": "electric field gradients and quadrupole couplings", "method": {"name": "r²SCAN", "program": "our DFT code", "known_error": "In our tests on 74 crystals, 83 quadrupole couplings of various elements lay typically 10% from the measured ones, and within 25% four times in five, though small ones can be far off."}, "notes": ["The gradients are for atoms at rest. Vzz is the tensor's principal value of largest size. A coupling is the size of eQVzz/h, for the isotope's tabulated quadrupole moment Q (Stone, IAEA, INDC(NDS)-0833, 2021). A site's number counts its element's sites in the structure's order."], "caution": "Some of these results are doubtful; see the notes after them.", "values": {"sites": {"Y": {"Vzz_1e21_V_per_m2": 4.51, "asymmetry": 0.04}, "Sc1": {"Vzz_1e21_V_per_m2": 0.62, "asymmetry": 0.45, "Vzz_axis": "at 64° to its shortest bond (to Ni)", "isotope": "45Sc", "quadrupole_coupling_size_MHz": 3.32, "highest_NQR_line_MHz": 0.697}, "Sc2": {"Vzz_1e21_V_per_m2": 3.68, "asymmetry": 0.8, "Vzz_axis": "along b", "isotope": "45Sc", "quadrupole_coupling_size_MHz": 19.6, "highest_NQR_line_MHz": 3.91}, "Sc3": {"Vzz_1e21_V_per_m2": 1.96, "asymmetry": 0.39, "Vzz_axis": "at 70° to its shortest bond (to Ni)", "isotope": "45Sc", "quadrupole_coupling_size_MHz": 10.4, "highest_NQR_line_MHz": 2.2}, "Ni1": {"Vzz_1e21_V_per_m2": 1.5, "asymmetry": 0.0, "isotope": "61Ni", "quadrupole_coupling_size_MHz": 5.88, "highest_NQR_line_MHz": 2.94}, "Ni2": {"Vzz_1e21_V_per_m2": 4.29, "asymmetry": 0.19, "isotope": "61Ni", "quadrupole_coupling_size_MHz": 16.8, "highest_NQR_line_MHz": 8.46}}}, "structure": {"cell": {"a": 14.349, "b": 4.717, "c": 7.702, "beta": 113.48}, "sites": [["Y", "4i", 0.1349, 0, 0.2174], ["Sc", "4i", 0.0686, 0, 0.7309], ["Sc", "4i", 0.3154, 0, 0.0104], ["Sc", "4i", 0.3748, 0, 0.4905], ["Ni", "4i", 0.2224, 0, 0.6272], ["Ni", "4i", 0.4982, 0, 0.8465]], "relaxed_in": "r²SCAN", "starting_structure": "a calculated one from the Alexandria database"}, "ground_state": {"method": "r²SCAN", "program": "our DFT code", "energy_above_hull_meV_per_atom": 100, "magnetic_order": "none"}, "notes_on_the_results": {"notes": ["The gradient at Ni1 and Ni2 is less sure than the known error says. In our repeats of gradients over 0.3 × 10²¹ V/m² that passed our other checks, our DFT code's and VASP's sizes differed by over a quarter at 17 of 48 sites of Ni and 12 of 44 of Ir, against 4% of all others.", "At Y, Ni1 and Ni2, a coarser mesh of k-points may change the gradient by up to a quarter, or by 0.04 × 10²¹ V/m² where it is small.", "The remaining notes are on the crystal's structure and ground state.", "Another structure of this formula, one from Alexandria in space group Pmc2_1, lies 48 meV per atom below the crystal."]}, "run_times": {"this_property": ["Our DFT code, r²SCAN single point with electric field gradients, 2 runs (12 atoms): 29 s (432 k-points) and 40 s (784 k-points) on 16 vCPUs (Intel Xeon)."]}}